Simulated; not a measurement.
{"formula": "TmCrO3", "space_group": "Pnma", "property": "refractive index and optical absorption", "method": {"name": "r²SCAN+U by independent particles, moved to HSE06's gap, without excitons, local fields, phonons or spin–orbit coupling", "program": "our DFT code", "known_error": "We have no test on magnets or with 4f electrons held in the core, and in our tests on 54 other crystals with direct gaps over 1.2 eV, it missed the refractive index measured below the gap by 3% on average."}, "notes": ["In a magnet one shift for all transitions is crude, and those within an ion's own shell, which colour many such crystals, are missing. The 4f electrons of Tm are held in the core, so every transition from or to them is missing, and the real crystal can absorb light below these onsets.", "The onsets share the error of HSE06's gap. In our tests on 44 magnetic insulators of 3d metals, HSE06 missed the measured gap, mostly an edge of absorption, by 0.7 eV on average, and was usually too wide.", "The remaining notes are on the crystal's structure and ground state.", "Tm is calculated as trivalent, with its 4f electrons held in the core, so their moment and levels are left out. Its PAW file is pslibrary's, regenerated with an added f projector that was set by agreement with VASP.", "Tm's empty 4f level may really lie below the conduction band, and narrow the gap.", "In our tests on oxides, the gap in r²SCAN with a U missed measured ones by 0.5 eV on average, and was about as often too wide as too narrow.", "r²SCAN+U can choose the wrong magnetic order, or give one to a crystal that really has none."], "caution": "The crystal's structure or ground state is in some doubt; see the notes after the results.", "values": {"refractive_index_at_long_wavelengths": 2.09, "electronic_permittivity": 4.35, "refractive_index_at_589_nm": 2.13, "refractive_index_at_589_nm_by_polarisation": {"along a": 2.15, "along b": 2.1, "along c": 2.13}, "birefringence_at_long_wavelengths": 0.039, "birefringence_at_589_nm": 0.042, "abbe_number": 38, "onset_of_direct_absorption_at_1_per_μm_eV": 4.68, "onset_above_band_gap_eV": 0.23, "onset_of_direct_absorption_at_10_per_μm_eV": 5.29, "direct_absorption_at_589_nm_per_μm": 0, "efficiency_of_an_ideal_solar_cell_0.5_μm_thick_by_direct_absorption_percent": 0.0}, "structure": {"cell": {"a": 5.503, "b": 7.476, "c": 5.169}, "sites": [["Tm", "4c", 0.072, 0.25, 0.4791], ["Cr", "4a", 0, 0, 0], ["O", "4c", 0.4578, 0.25, 0.6168], ["O", "8d", 0.1955, 0.5589, 0.6896]], "relaxed_in": "r²SCAN+U (U = 1 eV on Cr)", "starting_structure": "a calculated one from the Materials Project"}, "measured": ["The measured optical gap is 3.29 eV, from a Tauc plot for a direct gap, at an unstated temperature, by diffuse reflectance, on a powder, taken here to be of the form with space group Pnma (Shi et al., Physical Review B, 2022). The calculation holds the 4f electrons of Tm in the core, and so leaves out their levels, which may set a measured gap.", "A measured optical gap includes the effect of vibrations, which usually narrow it, by as much as 1 eV in the widest gaps. The exciton's binding lowers it too, and only some calculations include that. It can lie above a calculated one where the gap is indirect or forbidden, or where it is read from a Tauc plot, which depends on the kind of transition that is assumed."], "ground_state": {"method": "r²SCAN+U", "program": "our DFT code", "energy_above_hull_meV_per_atom": 0, "magnetic_order_without_4f_moments": "antiferromagnetic"}, "notes_on_the_results": {"notes": ["Every transition is moved up by 1.44 eV, which makes the least direct gap 4.52 eV, as in HSE06. The band gap in HSE06 is 4.45 eV, and without phonons nothing is absorbed between the two.", "The transition across r²SCAN+U's least direct gap, at Γ, is forbidden or nearly so: its Kane energy 2|p|²/m is under 0.01 eV. The first transition at that point whose mean Kane energy is 1 eV or more lies 1.19 eV higher.", "Some polarisation reaches 1 per μm at 4.64 eV, and at 4.76 eV all of them do, a spread of 0.12 eV. By axis, it is first reached at 4.67 eV along a, 4.64 eV along b and 4.76 eV along c.", "Up to 12 eV, the mean ε₂, smoothed, has peaks of 0.94 at 5.3 eV, 5.4 at 7.8 eV, 5.5 at 8.9 eV and 5.5 at 10.9 eV.", "The remaining notes are on the crystal's structure and ground state.", "Learned potentials relaxed some other structures of this formula and put them higher, and DFT didn't calculate them, so one may still be lower."]}, "run_times": {"this_property": ["Our DFT code, HSE06 single point with band energies (20 atoms, 24 k-points, bands at 6 k-points, spin-polarised): 2.2 min on 16 vCPUs (AMD EPYC).", "Our DFT code, r²SCAN+U single point with independent-particle optics, 2 runs (20 atoms, 200 k-points, spin-polarised): 47 s (1 k-point for the optics, 70 empty bands) and 19 min (91 empty bands) on 16 vCPUs (AMD EPYC).", "Together these used 5.8 vCPU-hours."]}}